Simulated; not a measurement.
{"formula": "Y3CuGeS7", "space_group": "P6_3", "property": "large polarons", "method": {"name": "r²SCAN, by Fröhlich's model and Feynman's solution of it, from the band masses, the Born charges and the vibrations at Γ", "program": "dft", "known_error": "In our tests on six simple semiconductors and halides, the electrons' coupling lay within 20% of the value that follows from measurements in five (listed by Devreese, arXiv:cond-mat/0004497) and was half of it in CuCl (whose measured phonon we took from memory), and holes, edges of d or f bands and compounds of Pb, Bi or Po weren't tested."}, "notes": ["Masses are in electron masses, at the polar phonons' energy from each band edge, and α is the Fröhlich coupling. The model leaves out short-range forces, which can trap a carrier whatever its α.", "Here k is in the reciprocal vectors of the cell that is given.", "The remaining notes are on the crystal's structure and ground state.", "r²SCAN puts Cu's and Ag's filled d levels too high, so such a compound's gap is typically 0.6 to 1.1 eV too narrow, and can close."], "values": {"electron_frohlich_coupling": 1.32, "electron_polaron_binding_meV": 46, "electron_polaron_mass_m_e": 0.92, "hole_frohlich_coupling": 1.66, "hole_polaron_binding_meV": 57, "hole_polaron_mass_m_e": 1.5, "mean_longitudinal_polar_phonon_meV": 34}, "structure": {"cell": {"a": 9.844, "c": 5.855}, "sites": [["Y", "6c", 0.1359, 0.3582, 0], ["Cu", "2a", 0, 0, 0.0673], ["Ge", "2b", "1/3", "2/3", 0.4185], ["S", "2b", "1/3", "2/3", 0.7929], ["S", "6c", 0.0987, 0.577, 0.2593], ["S", "6c", 0.1013, 0.2581, 0.5462]], "relaxed_in": "r²SCAN", "starting_structure": "a calculated one from the Materials Project"}, "ground_state": {"method": "r²SCAN", "program": "dft", "energy_above_hull_meV_per_atom": 0, "magnetic_order": "none"}, "notes_on_the_results": {"notes": ["ε∞ is 7.06 and ε₀ is 15.2, and 1/ε∞ − 1/ε₀, as a mean over directions, is 0.0759. The longitudinal polar modes that screen most lie between 21 and 49 meV.", "Electrons, at a point near k = (0, 0, 0.34): the conductivity mass is 0.70, and α uses ⟨√m⟩² = 0.74. Summed over the polar modes, α is 1.32, and with a mean phonon of 34 meV the length √(ħ/2mω) is 12.3 Å. The polaron is bound by 45.9 meV, and its mass is 0.92. Another valley at K, 0.12 eV further from the gap, is left out.", "Holes, at a point near k = (0, 0, 0.31): the conductivity mass is 1.0, and α uses ⟨√m⟩² = 1.1. Summed over the polar modes, α is 1.66, and with a mean phonon of 34 meV the length √(ħ/2mω) is 10.0 Å. The polaron is bound by 57.4 meV, and its mass is 1.5. By direction and band, the masses run from about 0.77 to 2.7 or more, so one mass stands for them only roughly."]}, "run_times": {"this_property": ["r²SCAN DFPT Γ-point phonons, permittivity and Born charges with their ground state (24 atoms, 45 k-points, further k-points of its own for the field's response): 2.0 min on 16 vCPUs (AMD EPYC).", "r²SCAN single point with band energies, 5 runs (24 atoms, 36 k-points): from 14 s (bands at 15 k-points) to 33 s (bands at 64 k-points) on 16 vCPUs (AMD EPYC), summing to 1.8 min.", "r²SCAN single point with band energies, 2 runs (24 atoms, 36 k-points, bands at 1 k-point): 27 to 28 s each on 4 vCPUs (AMD EPYC).", "Together these used 65 vCPU-minutes."]}}